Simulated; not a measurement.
{"formula": "La2ZnGe", "space_group": "P2_1/m", "property": "magnetic ground state among collinear orders", "method": {"name": "r²SCAN", "program": "dft", "known_error": "On metals with no moment on V to Ni or in an f shell in our tests, it told rightly whether a magnet has a net moment or is an antiferromagnet in 4 of 7, gave moments to 7 of 18 that have no magnetic order, and made weak magnets' moments several times too large. Its competing phases and elements may have used any of our builds. Put on one zero, their energies agreed within 0.13 meV per atom in nine of ten, but about one magnetic run in fifty ended in another state."}, "notes": ["The moments are spins alone, and a site's is that within a sphere whose radius is about 0.4 of its atom's shortest bond.", "A label such as La1 counts that element's sites, in the structure's order."], "caution": "Some of these results are doubtful; see the notes after them.", "structure": {"cell": {"a": 6.186, "b": 4.231, "c": 8.858, "beta": 109.31}, "sites": [["La", "2e", 0.2059, 0.25, 0.4188], ["La", "2e", 0.7167, 0.25, 0.9381], ["Zn", "2e", 0.165, 0.25, 0.7767], ["Ge", "2e", 0.6375, 0.25, 0.2936]], "relaxed_in": "r²SCAN", "starting_structure": "a calculated one from the Alexandria database"}, "values": {"magnetic_order": "antiferromagnetic", "kind_of_order_is_decided_in_this_method": true, "net_moment_μB_per_formula_unit": 0.0, "site_moments_μB": {"La1": [0.07, -0.07], "La2": [0.01, -0.01], "Zn": [0.05, -0.05], "Ge": [0.01, -0.01]}, "list_of_orders": [{"order": "the ground state's order (spins opposed in all of the La1–Zn pairs at 3.26 Å and all of the Zn–Zn pairs at 5.10 Å)", "energy_meV_per_magnetic_atom": -3.2}, {"order": "parallel spins", "energy_meV_per_magnetic_atom": 0}, {"order": "spins opposed in all of the La2–Zn pairs at 3.19 Å, all at 3.51 Å, none of the La2–La2 pairs at 3.85 Å, none at 3.93 Å and all of the Zn–Zn pairs at 5.10 Å", "energy_meV_per_magnetic_atom": 4.5}]}, "ground_state": {"method": "r²SCAN", "program": "dft", "energy_above_hull_meV_per_atom": 50}, "notes_on_the_results": {"notes": ["By their coarse meshes of k-points, the list's energies can be several meV off.", "Spins are parallel out to 3.18 Å, and opposed in all of the La1–Zn pairs at 3.26 Å and in all of the La1–La1 pairs at 3.93 Å. Each spin is spread over several atoms or lies between them. The spin density's absolute value adds up to 0.87 μB per formula unit, and the moments within atomic spheres, without their signs, to 0.14. The state that counts as parallel spins has a net moment of 0.19 μB per formula unit, though part of that state's own spin density is opposed, so that its absolute value adds up to 0.84. DFT often gives a metal weak moments that the real one lacks, so this one's may not be real.", "This is the lowest state found from 12 collinear starts. The list's distances and energies, per magnetic atom, are from rougher runs with fewer k-points, on the structure relaxed from parallel spins. With the full k-points, and relaxed only where that promised a gain, this state lies 3.9 meV per magnetic atom below parallel spins. Relaxing this order promised next to no gain, so its structure is the one to which the parallel start relaxed. Most of the moment lies outside the spheres of the atoms that count as magnetic, so these energies aren't couplings between those atoms' spins. The list leaves out the starts that lost their opposed spins, or that were compared only on other k-points, and some higher states. The atoms that count as magnetic here are half of the La and all of the Zn."]}}